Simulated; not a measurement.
{"formula": "Y5ScIr6", "space_group": "Cmmm", "property": "Mössbauer parameters", "of": {"nucleus": "193Ir"}, "method": {"name": "r²SCAN", "program": "dft", "known_error": "These runs use's own PAW data, which differ from the ground state's."}, "notes": ["Spin–orbit coupling is left out, which can move the gradients at and beside Ir. In our tests it moved some heavy elements' by next to nothing, and Bi's in Bi₂Se₃ by over half."], "caution": "Some of these results are doubtful; see the notes after them.", "structure": {"cell": {"a": 4.714, "b": 14.157, "c": 6.962}, "sites": [["Y", "2a", 0, 0, 0], ["Y", "4i", 0, 0.3336, 0], ["Y", "4j", 0, 0.3345, 0.5], ["Sc", "2d", 0, 0, 0.5], ["Ir", "4l", 0, 0.5, 0.2603], ["Ir", "8n", 0, 0.1631, 0.2553]], "relaxed_in": "r²SCAN", "starting_structure": "a calculated one from the Alexandria database"}, "values": {"sites": {"Ir1": {"isomer_shift_mm_per_s": 1.2, "quadrupole_splitting_mm_per_s": 1.23, "Vzz_1e21_V_per_m2": 7.23, "asymmetry": 0.79, "Vzz_axis": "along c"}, "Ir2": {"isomer_shift_mm_per_s": 1.34, "quadrupole_splitting_mm_per_s": 1.15, "Vzz_1e21_V_per_m2": 7.24, "asymmetry": 0.45, "Vzz_axis": "at 63° to its shortest bond (to Sc)"}}, "mean_isomer_shift_mm_per_s": 1.3}, "ground_state": {"method": "r²SCAN", "program": "dft", "energy_above_hull_meV_per_atom": 24, "magnetic_order": "none"}, "notes_on_the_results": {"notes": ["The parameters are for atoms at rest. Velocities are for the γ ray of 73 keV. The splitting has the sign of eQVzz, for the ground level's tabulated quadrupole moment Q of +751 mb (Stone, IAEA, INDC(NDS)-0833, 2021). A site's number counts its element's sites in the structure's order.", "At Ir1, a coarser mesh of k-points changes the quadrupole splitting by 0.10 mm/s.", "At Ir2, a coarser mesh of k-points changes the quadrupole splitting by 0.10 mm/s.", "By Löwdin's projections in the DFT code, Ir1's d orbitals hold 8.14 electrons, and dxy + dx²−y² − (dxz + dyz)/2 − dz² is −0.05, with z along the axis of Vzz; Ir2's d orbitals hold 8.14 electrons, and dxy + dx²−y² − (dxz + dyz)/2 − dz² is −0.05, with z along the axis of Vzz. These counts move charge from anions to cations, so they compare only between sites with like neighbours, and to about 0.03 electron. A positive imbalance makes Vzz more positive, but uneven p orbitals, which aren't counted, often outweigh it.", "The isomer shift is against Ir metal, from the density at the nucleus by a straight line that is fitted to the measured shifts of 7 sites. So few sites make the known error itself unsure, and five of them are complex ions, which we calculated in salts of our own choice.", "The remaining notes are on the crystal's structure and ground state.", "The crystal's relaxation began in space group P2/m with 12 atoms in the primitive cell, and ended within 0.03 Å of the higher symmetry of space group Cmmm."]}, "run_times": {"this_property": ["r²SCAN single point with electric field gradients (12 atoms, 840 k-points): 58 s on 16 vCPUs (Intel Xeon).", "r²SCAN single point with electric field gradients on a coarser k-mesh as a check (12 atoms, 400 k-points): 2.0 min on 4 vCPUs (Intel Xeon).", "r²SCAN single point (12 atoms, 384 k-points): 40 s on 16 vCPUs (Intel Xeon).", "Together these used 34 vCPU-minutes."]}}